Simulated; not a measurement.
{"formula": "BaCaMg17", "space_group": "R3m", "property": "electron–phonon coupling and superconductivity", "method": {"name": "Harmonic phonons and their coupling to the electrons by linear response in r²SCAN, without spin–orbit coupling, and then the isotropic Eliashberg equations, with an assumed μ* of 0.13, the conventional value (arXiv:cond-mat/9604124), which we take at the phonons' root mean square energy", "program": "dft", "known_error": "In our tests on 39 superconductors it gave 0.3 to 5.5 times the measured transition temperature, and typically 1.3 times, on 20 its λ was typically 1.5 times the value inferred from experiment, and a few metals that hardly superconduct, or don't, got transitions of up to 12 K."}, "notes": ["The mesh of phonons stands for a supercell 13 Å wide. The electrons' smearing of 0.4 eV, with which the phonons were calculated, can hide a weak charge-density wave. For the sums over the Fermi surface, the phonons and their coupling were interpolated onto a much denser mesh.", "With an eighth of the points on the mesh for the Fermi surface, λ comes out within 1%. The full mesh's density of states is within 3% of the converged one. The phonons' own mesh wasn't refined. At q = (0, 0, 1.5) and q = (0.5, 0, 0.5) in the reciprocal axes of the cell that is given, where a distortion would double the primitive cell, the phonons are merely interpolated, so an instability there could be missed.", "A transition temperature of zero means that none was found down to 0.1 K."], "caution": "Some of these results are doubtful; see the notes after them.", "values": {"electron_phonon_coupling_lambda": 0.31, "lambda_by_the_element_that_moves": {"Ba": 0.03, "Ca": 0.02, "Mg": 0.27}, "three_lowest_branches_share_of_lambda_percent": 11, "most_strongly_coupled_share_of_the_zone_that_gives_half_of_lambda_percent": 49, "superconducting_temperature_K": 0.0, "superconducting_temperature_at_other_mu_star_K": {"0.10": 0.11, "0.16": 0}, "superconducting_temperature_anisotropic_K": 0.0, "sommerfeld_coefficient_with_phonon_enhancement_mJ_per_K2_per_mol_of_formula_units": 31, "states_of_both_spins_at_fermi_level_per_eV_per_atom": 0.52, "plasma_energy_eV": 3.6, "root_mean_square_fermi_speed_1e6_m_per_s": 0.5, "coupling_weighted_logarithmic_mean_phonon_energy_meV": 17, "coupling_weighted_root_mean_square_phonon_energy_meV": 20, "lambda_times_mean_square_phonon_energy_meV2": 130, "phonon_energy_below_which_half_of_lambda_lies_meV": 19, "highest_phonon_energy_meV": 39}, "structure": {"cell": {"a": 10.503, "c": 15.395}, "sites": [["Ba", "3a", 0, 0, 0.0002], ["Ca", "3a", 0, 0, 0.326], ["Mg", "3a", 0, 0, 0.5611], ["Mg", "3a", 0, 0, 0.758], ["Mg", "9b", 0.1683, 0.8317, 0.1472], ["Mg", "9b", 0.1681, 0.8319, 0.4955], ["Mg", "9b", 0.17, 0.83, 0.8417], ["Mg", "18c", 0.0387, 0.3695, 0.328]], "relaxed_in": "r²SCAN", "starting_structure": "a calculated one from the Alexandria database"}, "ground_state": {"method": "r²SCAN", "program": "dft", "energy_above_hull_meV_per_atom": 11, "magnetic_order": "none"}, "notes_on_the_results": {"notes": ["The density of states is averaged over much less than 0.1 eV, and a mean over that range differs from it."]}, "run_times": {"this_property": ["r²SCAN single point (19 atoms, 3×3×3 k-mesh): 23 s on 4 vCPUs (Intel Xeon).", "r²SCAN single point (19 atoms, 200 k-points): 23 s on 16 vCPUs (Intel Xeon).", "r²SCAN relaxation (19 atoms, 108 k-points, 2 steps): 12 s on 16 vCPUs (Intel Xeon).", "r²SCAN DFPT electron–phonon coupling with its ground state, Boltzmann resistivity and Eliashberg equations (19 atoms, 108 k-points, 4-point q-mesh, 2,048-point fine k- and q-mesh): 1.7 h on 60 vCPUs (Intel Xeon).", "Together these used 101 vCPU-hours."]}}